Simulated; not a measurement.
{"formula": "TiZn5", "space_group": "Immm", "property": "electric field gradients and quadrupole couplings", "method": {"name": "r²SCAN", "program": "dft", "known_error": "In our tests on 74 crystals, none a known magnet or with a U, 83 quadrupole couplings lay typically 10% from the measured ones, but small ones can be far off, and in four salts with nearly degenerate d orbitals Fe's Mössbauer splittings were mostly 1.6 to 3 times too large."}, "notes": ["The gradients are for atoms at rest. Vzz is the tensor's principal value of largest size. A coupling is the size of eQVzz/h, for the isotope's tabulated quadrupole moment Q (Stone, IAEA, INDC(NDS)-0833, 2021). A site's number counts its element's sites in the structure's order.", "The gradients are those of the magnetic state, whose order, uneven filling of the orbitals or slight distortion can give a site a gradient or an asymmetry that the structure's symmetry forbids. Where it makes a site's atoms differ, the largest is given. An NQR line leaves out the hyperfine field of that order, which would split it.", "The remaining notes are on the crystal's structure and ground state.", "r²SCAN can give a metal moments that are too large, or that the real one lacks, and can choose the wrong order."], "caution": "Some of these results are doubtful; see the notes after them.", "structure": {"cell": {"a": 4.147, "b": 5.567, "c": 7.724}, "sites": [["Ti", "2a", 0, 0, 0], ["Zn", "2d", 0.5, 0, 0.5], ["Zn", "8l", 0, 0.2497, 0.3361]], "relaxed_in": "r²SCAN", "starting_structure": "a calculated one from the Alexandria database"}, "values": {"sites": {"Ti": {"Vzz_1e21_V_per_m2": -2.6, "asymmetry": 0.64, "isotope": "49Ti", "quadrupole_coupling_size_MHz": 15.5, "highest_NQR_line_MHz": 3.18}, "Zn1": {"Vzz_1e21_V_per_m2": -7.31, "asymmetry": 0.4, "Vzz_axis": "along b (towards a neighbouring Ti)", "isotope": "67Zn", "quadrupole_coupling_size_MHz": 21.6, "highest_NQR_line_MHz": 6.29}, "Zn2": {"Vzz_1e21_V_per_m2": 5.58, "asymmetry": 0.23, "Vzz_axis": "at 79° to its shortest bond (to Zn)", "isotope": "67Zn", "quadrupole_coupling_size_MHz": 16.5, "highest_NQR_line_MHz": 4.89}}}, "ground_state": {"method": "r²SCAN", "program": "dft", "energy_above_hull_meV_per_atom": 61, "magnetic_order": "antiferromagnetic", "kind_of_order_is_decided_in_this_method": false}, "notes_on_the_results": {"notes": ["At Ti, a coarser mesh of k-points may change the gradient by up to a quarter, or by 0.04 × 10²¹ V/m² where it is small.", "The remaining notes are on the crystal's structure and ground state.", "Another structure of this formula, one from Alexandria in space group Cmmm, lies 44 meV per atom below the crystal.", "The magnetic order is undecided, since the lowest states are too close to rank with confidence."]}, "run_times": {"this_property": ["r²SCAN single point with electric field gradients, 2 runs (12 atoms, spin-polarised): 54 s (1,080 k-points) and 77 s (588 k-points) on 16 vCPUs."]}}